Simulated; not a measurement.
{"property": "binding of a point defect to a dislocation", "host": "ZnO", "host_structure": "wurtzite", "dislocation": "perfect basal screw dislocation", "burgers_vector": "1/3⟨11-20⟩, 3.24 Å long", "line": "⟨11-20⟩", "form": "shuffle set, in the middle of a six-membered ring (rings as seen along the line)", "defect": "Se in place of O", "series": ["Substitutes for O, and its vacancy, at the perfect basal screw dislocation (shuffle set) in ZnO, by defect", "Se in place of O at the dislocations of ZnO, by dislocation"], "definition": "The defect's energy in the perfect crystal less that at its best place found at the core, each over the same cell without it, so that a positive value means attraction. The defect is defined by the atoms added and removed, and may take any shape. The main value has the Fermi level at the middle of each method's own gap, and on each side the charge that HSE06 makes stable there, among those found. The cores' own bands keep their filling.", "cell": "A periodic cell of 576 atoms, 12.9 Å long along the line, has two straight dislocations of opposite sign. Each lies 16 Å from the nearest other, and the cell was strained to cancel its mean stress, except along the line. They were begun undissociated, and the cell is too small for widely split partials. One dislocation takes the defect.", "method": "Plane-wave PAW DFT in our DFT code, at 0 K, with no vibrations or spin–orbit coupling. Every run has a cutoff of 330 eV (the middle of its fade, and below the program's default for many elements) and Gaussian smearing of 0.01 eV. r²SCAN relaxed the structures, at its own lattice. The values in HSE06 and a dielectric-dependent r²SCAN hybrid (23.0% exact exchange, which is 1/ε∞ in r²SCAN) are single points on those. Each supercell's energy follows our DFT code's search for lower electronic states, magnetic ones included. The reference is a perfect supercell of 576 atoms with the same length along the line. Forces are under 0.02 eV/Å, at the k-point (¼, ¼, ¼). Charged cells have Kumagai and Oba's correction, with r²SCAN's static permittivity (a mean of 9.1), and the two cells are aligned by the potential at the atoms farthest from the cores. A charge counts only where our own test finds its carriers bound to the defect, and not spread through the cell or along a core. A carrier that only a hybrid's own relaxation would trap is missed.", "search": "At the core the learned potential PET-MAD made 58 relaxations, from unlike sites and from random leaps. At each charge of the main search another learned potential relaxed 37 starts. DFT relaxed 11 structures: the lowest of those and some sites picked for their strain or bonding, and at other charges its own lowest. The perfect crystal was searched likewise, with 7 in DFT.", "known_errors": "This kind of calculation missed its small check against measurements. In Si, r²SCAN binds neutral O 44% and neutral B 90% more strongly than measured, and neutral Au 53% more weakly, though measurements average over sites. A weaker check of sites, mostly against images of nitride alloys, passed with 9 of 10: in eight cases in GaN, AlN and diamond (four from one experiment) r²SCAN puts the solute on the observed side of the core, as its size alone would, and in GaN it picks the dislocation that gathers more Al, but not the one that gathers more Mg. Binding energies in other hosts, and the charge levels, are unchecked. In 15 repeats, a cell with 1.8 times the atoms changed r²SCAN's binding by 0.025 eV (3%) on average, and by up to 0.08 eV (20%) for a charged dopant in GaAs. In 5, a longer line changed it by 0.016 eV (1%) on average. In 29 random cases, two searches from different seeds, one twice as wide and neither with exchanges of atoms, gave main values within 0.05 eV in 25. For a vacancy and an interstitial in SiC they differed by 0.6 and 0.7 eV (19 and 66%). In 6 cases the energy at some charge differed by over 0.1 eV, so the other charges and the levels are less sure. On 67 bindings in 14 semiconductors, r²SCAN in VASP differed by 0.024 eV (2%) on average, and at most by 0.18 eV (43%), for Cu in InP. That leaves out five in which VASP ended in another spin state, and those in which it gave no value. In 58 tests of r²SCAN, PBEsol and RPBE on small cells, these settings gave forces within 0.5% of those at 600 eV with the default cores.", "charge": {"at_the_core": 0, "in_the_perfect_crystal": 0}, "binding_energy_eV": {"r²SCAN": 0.61, "HSE06": 0.72, "dielectric-dependent r²SCAN hybrid": 0.71}, "agreement": "All find attraction. They span 0.11 eV, or 16% of their mean size.", "by_charge": {"+2": {"r²SCAN at the core": "1 O at 1.87 Å, 0.0 μB", "r²SCAN in the perfect crystal": "1 O + 1 Zn at 1.94–2.39 Å, 0.0 μB, and metastable, as freeing carriers to a band gains 1.11 eV"}, "+1": {"r²SCAN at the core": "4 Zn + 2 O at 2.43–2.91 Å, 1.0 μB", "r²SCAN in the perfect crystal": "leaves holes in a band"}, "0": {"r²SCAN at the core": "5 Zn + 1 O at 2.39–2.97 Å, 0.0 μB", "r²SCAN in the perfect crystal": "4 Zn at 2.33–2.35 Å, 0.0 μB", "binding_eV": {"r²SCAN": 0.61, "HSE06": 0.72}}, "−2": {"r²SCAN at the core": "not calculated", "r²SCAN in the perfect crystal": "leaves electrons in a band"}}, "charge_levels": {"about": "Transitions between the charges that count, in eV above the perfect crystal's valence edge, so with no shallow, hydrogen-like ones. HSE06 has only the charges that r²SCAN makes stable, or nearly so, in or near its gap, at the core or in the crystal. The core's are given only within the window in which the clean core stays neutral, as judged by the clean array's bands and by opening a bond to trap two carriers, with like trials of one.", "r²SCAN": {"crystal's_gap": 1.26, "in_the_perfect_crystal": "none found", "window": [0.01, 1.19], "at_the_core": {"+2/0": 0.04}, "binding_eV_with_the_Fermi_level_at_the_window's_ends": [0.67, 0.61]}, "HSE06": {"crystal's_gap": 2.54, "in_the_perfect_crystal": {"+2/0": 0.32}, "window": [0.03, 2.46], "at_the_core": {"+2/0": 0.96}, "binding_eV_with_the_Fermi_level_at_the_window's_ends": [1.99, 0.72]}}, "by_place": {"about": "r²SCAN's binding at each unlike place that it relaxed, with the charge 0 there and in the perfect crystal.", "columns": ["x from the core's middle (Å)", "y", "the clean site's volume (% over the crystal's)", "nearest atoms", "binding (eV)"], "rows": [[0.8, 1.0, 0.6, "5 Zn + 1 O at 2.39–2.97 Å", 0.61], [-0.9, -1.5, -0.6, "5 Zn + 1 O at 2.38–2.93 Å", 0.51], [-2.0, 0.9, -1.8, "5 Zn + 1 O at 2.36–2.93 Å", 0.39], [1.8, -1.5, -2.6, "4 Zn at 2.34–2.39 Å", 0.18], [7.4, 8.8, -0.3, "4 Zn at 2.33–2.35 Å", -0.03, "between the dislocations"]]}, "structures_in_r²SCAN": {"about": "Of the main states. Atoms are given in Å from the guest, with z along the line, and at the core y normal to (0001). The crystal's nearest neighbours are 1.97 Å apart. A Löwdin charge depends on its basis, and suits only a comparison of the two places.", "clean_core": {"period_ang": 3.24, "in_6.47_ang_of_line": {"rings_of_3_4_5_or_7_atoms": {}, "atoms_without_their_four_usual_neighbours": {}}, "shortest_and_longest_bonds_ang": {"Zn–O": [1.96, 2.06]}, "least_and_greatest_bond_angle_deg": [88, 132]}, "at_the_core": {"ang_from_the_core's_middle": 1.3, "clean_site's_Voronoi_volume_percent_over_the_crystal's": 0.6, "clean_site's_neighbours": {"Zn": 4}, "electron's_potential_energy_at_the_clean_site_over_the_far_atoms'_eV": 0.11, "nearest_atoms": "5 Zn + 1 O at 2.39–2.97 Å", "ang_off_its_site": 0.05, "host_atoms_that_moved_over_0.3_bonds": 0, "Lowdin_charge_e": -1.09, "moment_added_to_the_cell_muB": 0.0, "atoms": ["Se 0.00 0.00 0.00", "Zn 1.19 0.76 -1.93", "Zn 1.17 0.73 1.95", "Zn -2.09 0.74 0.95", "Zn 0.15 -2.26 -0.84", "Zn -1.71 0.61 -2.32", "O -2.88 0.00 -0.73", "O 1.12 -2.69 0.86", "Zn 0.09 -1.92 2.44", "Zn 0.10 3.15 0.27", "O 1.10 2.68 -1.40", "Zn -2.65 -1.89 -0.01", "O -1.80 2.68 0.74", "O 2.96 0.01 1.52", "O 0.05 0.01 -3.35", "O 0.04 -0.02 3.39", "O -1.68 -2.54 1.68", "O 1.07 2.68 1.95", "O -1.70 -2.61 -1.59", "O 2.98 0.03 -1.84"]}, "in_the_perfect_crystal": {"nearest_atoms": "4 Zn at 2.33–2.35 Å", "ang_off_its_site": 0.03, "host_atoms_that_moved_over_0.3_bonds": 0, "Lowdin_charge_e": -1.11, "moment_added_to_the_cell_muB": 0.0, "relaxation_volume_from_the_cell's_pressure_ang3": 15.3, "atoms": ["Se 0.00 0.00 0.00", "Zn 1.11 0.79 1.89", "Zn 1.11 0.79 -1.89", "Zn -2.20 0.79 0.00", "Zn 0.01 -2.35 0.00", "Zn 0.01 3.21 0.00", "O -1.93 -2.70 0.00", "O 0.98 -2.70 -1.67", "O 0.98 -2.70 1.67", "O 0.02 0.03 -3.33", "O 0.02 0.03 3.33", "O -1.93 2.74 0.00", "O -2.91 0.04 -1.66", "O -2.90 0.03 1.67", "O 0.98 2.74 -1.67", "O 0.98 2.74 1.67", "O 2.91 0.03 -1.68", "O 2.91 0.03 1.68"]}}, "run_times": ["r²SCAN relaxation of the host alone in the dipole's cell, with a search for lower electronic states, in our DFT code (576 atoms): 30 s on one H100.", "a search of a defect's sites and shapes, with the learned potential PET-MAD, 2 runs (576 atoms): 332 to 417 s each on 16 vCPUs (AMD EPYC 9755).", "r²SCAN relaxation of the defect in the dipole's cell, with a search for lower electronic states, in our DFT code, 11 runs (576 atoms): 33 to 164 s each on one H100.", "relaxations with a learned potential, and not DFT, 8 runs (576 atoms): 6 to 14 s each on one shared H100.", "r²SCAN relaxation of the host after the guest has left, in the dipole's cell, with a search for lower electronic states, in our DFT code, 2 runs (576 atoms): 42 to 44 s each on one H100.", "HSE06 single point of the defect in the dipole's cell, with a search for lower electronic states, in our DFT code, 3 runs (576 atoms): 73 to 83 s each on one H100.", "HSE06 single point of the host alone in the dipole's cell, with a search for lower electronic states, in our DFT code (576 atoms): 65 s on one H100.", "r²SCAN relaxation of carriers that the clean core traps, in the dipole's cell, with a search for lower electronic states, in our DFT code, 4 runs (576 atoms): 35 to 72 s each on one H100.", "dielectric-dependent r²SCAN hybrid single point of the defect in the dipole's cell, with a search for lower electronic states, in our DFT code (576 atoms): 94 s on one H100.", "dielectric-dependent r²SCAN hybrid single point of the host alone in the dipole's cell, with a search for lower electronic states, in our DFT code (576 atoms): 84 s on one H100.", "r²SCAN relaxation of the host alone in the perfect supercell, with a search for lower electronic states, in our DFT code (576 atoms): 26 s on one H100.", "r²SCAN relaxation of the defect in the perfect supercell, with a search for lower electronic states, in our DFT code, 7 runs (576 atoms): 32 to 89 s each on one H100.", "HSE06 single point of the defect in the perfect supercell, with a search for lower electronic states, in our DFT code, 2 runs (576 atoms): 73 s each on one H100.", "HSE06 single point of the host alone in the perfect supercell, with a search for lower electronic states, in our DFT code (576 atoms): 68 s on one H100.", "dielectric-dependent r²SCAN hybrid single point of the defect in the perfect supercell, with a search for lower electronic states, in our DFT code (576 atoms): 95 s on one H100.", "dielectric-dependent r²SCAN hybrid single point of the host alone in the perfect supercell, with a search for lower electronic states, in our DFT code (576 atoms): 78 s on one H100."]}